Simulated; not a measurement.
{"formula": "C3H14FInN2O6P2", "space_group": "P-1", "property": "relaxed structure and formation energy", "method": {"name": "r²SCAN+rVV10", "program": "dft", "known_error": "On molecular and organic crystals with hydrogen in our tests, none with a Hubbard U, it put 14 formation energies 0.1 eV per atom below their measured enthalpies, and made volumes 5% too small, on average. Its competing phases and elements may have used any of our builds. Put on one zero, their energies agreed within 0.13 meV per atom in nine of ten, but about one magnetic run in fifty ended in another state."}, "notes": ["The hull is built from a list of measured and predicted phases of these elements, in the same method. Most of those were relaxed by a learned potential and then loosely by DFT, which in a few left the potential's cell as it was.", "The formation energy leaves out zero-point energy, which matters with so much hydrogen, and in our tests those of compounds rich in N–H bonds lay 0.06 to 0.19 eV per atom below their measured enthalpies.", "An organic compound can lie far above the hull and still keep, since its bonds change only over high barriers.", "The groups are judged by their atoms' distances, and leave out bonds to metals.", "A label such as N1 counts that element's sites, in the structure's order.", "Our list of phases has no other structure of this formula, so none was compared.", "The gap in r²SCAN+rVV10 is typically 20 to 30% too narrow, by our tests."], "values": {"formation_energy_eV_per_atom": -0.989, "energy_above_hull_meV_per_atom": 59, "cohesive_energy_eV_per_atom": 4.2, "band_gap_eV": 5.68, "gap_is_direct": false, "least_direct_gap_eV": 5.69, "density_g_per_cm3": 2.4, "volume_Å3_per_atom": 8.83, "magnetic_order": "none", "covalent_groups_of_non_metals_per_formula_unit": {"C3H12N2": 1, "HPO3": 2}, "dimensions_of_bonding": 1, "is_polar": false, "nearest_neighbours_Å": {"N–H": 1.03, "H–C": 1.09, "H–P": 1.4, "P–O": 1.51, "H–F": 1.68, "In–O": 2.09}, "neighbours": {"N1 and N2": "3 H at 1.03 to 1.06 Å and 1 C at 1.48 to 1.50 Å", "H1, H3, H6, H11, H12 and H14": "1 C at 1.09 Å", "H2": "1 N at 1.06 Å, facing 1 O at 1.63 Å (N–H···O 171°)", "H4 and H9": "1 N at 1.03 Å, facing 1 O at 1.80 to 1.86 Å (N–H···O 166 to 169°)", "H5": "1 N at 1.03 Å, facing 1 F at 1.76 Å (N–H···F 157°)", "H7 and H10": "1 P at 1.40 to 1.41 Å", "H8": "1 N at 1.03 Å, facing 1 O at 2.02 Å (N–H···O 158°)", "H13": "1 N at 1.04 Å, facing 1 F at 1.68 Å (N–H···F 169°)", "In": "5 O at 2.09 to 2.17 Å and 1 F at 2.13 Å [InO₅F octahedron, angles 80 to 103°]", "C1": "1 H at 1.09 Å, 1 N at 1.50 Å and 2 C at 1.51 Å", "C2": "3 H at 1.09 Å and 1 C at 1.51 Å", "C3": "2 H at 1.09 Å (110° apart), 1 N at 1.48 Å and 1 C at 1.51 Å (N–C–C 115°)", "P1 and P2": "1 H at 1.40 to 1.41 Å and 3 O at 1.51 to 1.55 Å", "O1, O2, O3, O5 and O6": "1 P at 1.51 to 1.55 Å and 1 In at 2.09 to 2.17 Å (P–O–In 124 to 176°)", "O4": "1 P at 1.51 Å", "F": "1 H at 1.68 Å (bonded to another atom) and 1 In at 2.13 Å"}, "lowest_mixture_of_other_formulas": [{"formula": "(NH4)2PO3F", "space_group": "P2_1/c", "share_of_atoms": 0.517, "formation_energy_eV_per_atom": -1.196}, {"formula": "CH4", "space_group": "I-43m", "share_of_atoms": 0.259, "formation_energy_eV_per_atom": -0.258, "structure_is_from": "the Materials Project"}, {"formula": "InPO4", "space_group": "Cmcm", "share_of_atoms": 0.155, "formation_energy_eV_per_atom": -2.301, "structure_is_from": "the Materials Project"}, {"formula": "C", "share_of_atoms": 0.052}, {"formula": "InP", "space_group": "F-43m", "share_of_atoms": 0.017, "formation_energy_eV_per_atom": -0.353, "structure_is_from": "the Materials Project"}], "energy_above_that_mixture_meV_per_atom": 59}, "measured": ["Measured at an unlisted temperature: a = 5.412 Å, b = 10.234 Å, c = 10.511 Å, α = 113.23°, β = 95.52° and γ = 92.53° (Wang et al., CrystEngComm, 2013; COD 7214003). The relaxed volume is 3.4% smaller. In the measured cell, the relaxed fractional coordinates put every atom but H within 0.29 Å of its measured place, and every H within 0.51 Å. A measured place of H is often rough, above all where it was found with X-rays, which hardly see H and put it too near the atom that it is bonded to.", "Measured: volume 9.14 Å³/atom (293 K, diffraction)."], "structure": {"cell": {"a": 5.422, "b": 10.146, "c": 10.235, "alpha": 113.26, "beta": 95.38, "gamma": 93.35}, "sites": [["N", "2i", 0.107, 0.1236, 0.4288], ["N", "2i", 0.3351, 0.0207, 0.1409], ["H", "2i", -0.0114, 0.1913, 0.2679], ["H", "2i", 0.055, 0.8429, 0.5217], ["H", "2i", 0.057, 0.3986, 0.5113], ["H", "2i", 0.082, 0.0143, 0.3651], ["H", "2i", 0.2378, 0.0253, 0.0514], ["H", "2i", 0.2197, 0.4351, 0.3846], ["H", "2i", 0.2264, 0.5933, 0.7423], ["H", "2i", 0.2505, 0.143, 0.5099], ["H", "2i", 0.2438, 0.9435, 0.1665], ["H", "2i", 0.2929, 0.607, 0.2056], ["H", "2i", 0.3829, 0.3859, 0.5143], ["H", "2i", 0.4244, 0.2423, 0.2167], ["H", "2i", 0.5076, 0.9859, 0.1162], ["H", "2i", 0.4641, 0.8357, 0.664], ["In", "2i", 0.2256, 0.2617, 0.8981], ["C", "2i", 0.1571, 0.2106, 0.343], ["C", "2i", 0.2072, 0.3679, 0.4452], ["C", "2i", 0.3782, 0.1648, 0.2621], ["P", "2i", 0.2106, 0.6107, 0.8845], ["P", "2i", 0.3235, 0.7533, 0.2998], ["O", "2i", 0.0382, 0.3281, 0.0835], ["O", "2i", 0.1197, 0.8261, 0.2434], ["O", "2i", 0.2256, 0.4636, 0.8874], ["O", "2i", 0.2945, 0.7682, 0.4498], ["O", "2i", 0.4163, 0.1838, 0.7094], ["O", "2i", 0.4301, 0.7198, 0.9757], ["F", "2i", 0.1938, 0.0484, 0.8899]], "relaxed_in": "r²SCAN+rVV10", "before_relaxation": {"source": "a measured one from the Crystallography Open Database", "space_group": "P-1", "cell": {"a": 5.412, "b": 10.234, "c": 10.511, "alpha": 113.23, "beta": 95.52, "gamma": 92.53}, "sites": [["N", "2i", 0.1099, 0.1168, 0.4247], ["N", "2i", 0.3204, 0.0214, 0.137], ["H", "2i", 0.0035, 0.1931, 0.277], ["H", "2i", 0.0298, 0.862, 0.5361], ["H", "2i", 0.0664, 0.3872, 0.497], ["H", "2i", 0.097, 0.0246, 0.3681], ["H", "2i", 0.2082, 0.0328, 0.0754], ["H", "2i", 0.2178, 0.4186, 0.3908], ["H", "2i", 0.2272, 0.571, 0.7565], ["H", "2i", 0.238, 0.1353, 0.4909], ["H", "2i", 0.2604, 0.9539, 0.1621], ["H", "2i", 0.2963, 0.6073, 0.2544], ["H", "2i", 0.354, 0.3728, 0.5032], ["H", "2i", 0.4239, 0.2319, 0.2299], ["H", "2i", 0.4597, 0.9957, 0.0987], ["H", "2i", 0.49, 0.8503, 0.6781], ["In", "2i", 0.2242, 0.2677, 0.9004], ["C", "2i", 0.1534, 0.2045, 0.342], ["C", "2i", 0.2024, 0.3601, 0.4425], ["C", "2i", 0.372, 0.1581, 0.2603], ["P", "2i", 0.218, 0.6106, 0.8907], ["P", "2i", 0.3246, 0.7563, 0.3034], ["O", "2i", 0.0238, 0.3205, 0.0755], ["O", "2i", 0.1175, 0.8171, 0.2388], ["O", "2i", 0.2288, 0.4725, 0.9058], ["O", "2i", 0.3098, 0.7974, 0.4551], ["O", "2i", 0.4189, 0.196, 0.7208], ["O", "2i", 0.4441, 0.7143, 0.9674], ["F", "2i", 0.2031, 0.0552, 0.8889]]}}, "notes_on_the_results": {"notes": ["DFT reaches this structure both by itself and after a learned potential has taken the relaxation's first steps. No distortion of lower symmetry was looked for, except any that an order of spins or orbitals brings, so the crystal may be unstable against one.", "Through its 5 O and 1 F, In shares corners with 5 P. Through its 3 O, P1 shares corners with 3 In. Through its 3 O, P2 shares corners with 2 In. That count leaves out N and C.", "The strongest bonds, judged by their lengths, form chains and separate C₃H₁₂N₂ groups, and the shortest contact between those is H–O at 1.63 Å. Between atoms other than H it is N–O at 2.68 Å.", "The formation energy is relative to N₂ molecules, H₂ molecules, fcc In, graphite, black P (measured enthalpies usually start from red P or else from white P, which lies higher), O₂ molecules and F₂ molecules.", "The relaxed crystal is itself among the listed phases, and the Materials Project or the COD lists a sample in its space group.", "No moments survive from a start with parallel spins.", "The band gap is indirect, from the zone-boundary point k = (0, 0, 0.5) to Γ. The least direct gap lies at a point near k = (0, 0.04, −0.19). Here k is in the reciprocal axes of the conventional cell."]}, "run_times": {"relaxation_and_ground_state": ["The learned potential PET-MAD, first guess at the structure, which DFT may not use (58 atoms): 21 s on 4 vCPUs (Intel Xeon).", "r²SCAN+rVV10 single point, 2 runs (58 atoms, 24 k-points, spin-polarised): 15 to 18 s each on 16 vCPUs (AMD EPYC).", "r²SCAN+rVV10 relaxation, 4 runs (58 atoms): from 19 s (16 k-points, 8 steps) to 43 s (16 k-points, 11 steps) on 16 vCPUs (AMD EPYC), summing to 2.3 min.", "r²SCAN+rVV10 single point with band energies, 2 runs (58 atoms, 24 k-points): 18 s (bands at 17 k-points) and 26 s (bands at 80 k-points) on 16 vCPUs (AMD EPYC).", "Together these used 59 vCPU-minutes."]}}